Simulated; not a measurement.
{"formula": "LiZn(CO3)(OH)", "space_group": "Pmn2_1", "property": "point defect", "of": {"defect": "O vacancy", "site": ["O", "2a", 0, 0.5258, 0.9436]}, "method": {"name": "DD-RSH-CAM supercell at one k-point, with the atoms held where r²SCAN left them after a search in PBEsol, and corrected for its size", "program": "VASP 6.6.1, with our DFT code for the band gap and the permittivities, and pydefect 0.10.1 for the correction", "known_error": "Seven anion vacancies' levels were 0.2 eV from measured ones on average."}, "notes": ["Only the nearest neighbours are listed, so longer bonds may be left out.", "In our tests on nine oxides of Zn, Cd or main-group metals, DD-RSH-CAM's gap was always wider than the measured one, by 0.7 eV on average. So this gap may be too wide, and levels may lie nearer one edge or both than is given.", "The remaining notes are on the crystal's structure and ground state.", "The gap in r²SCAN is typically 20 to 30% too narrow, by our tests."], "caution": "Some of these results are doubtful; see the notes after them.", "values": {"host_band_gap_eV": 9.03, "stable_charges": [2, 0], "further_charges_may_be_stable": true, "transition_levels": [{"charges": "+2/0", "above_valence_band_eV": 4.16, "below_conduction_band_eV": 4.87}]}, "structure": {"cell": {"a": 3.305, "b": 5.292, "c": 9.531}, "sites": [["Li", "2a", 0, 0.1668, 0], ["Zn", "2a", 0, 0.4295, 0.338], ["H", "2a", 0, 0.6283, 0.029], ["C", "2a", 0, 0.9413, 0.2715], ["O", "2a", 0, 0.1485, 0.1996], ["O", "2a", 0, 0.5258, 0.9436], ["O", "2a", 0, 0.728, 0.2079], ["O", "2a", 0, 0.9549, 0.4061]], "relaxed_in": "r²SCAN", "starting_structure": "a calculated one from the Open Quantum Materials Database"}, "ground_state": {"method": "r²SCAN", "program": "our DFT code", "energy_above_hull_meV_per_atom": 0, "magnetic_order": "none"}, "notes_on_the_results": {"notes": ["Charges from +2 to 0 were calculated, in a supercell of 96 atoms whose images lie 10.6 Å apart. There, at one mean-value k-point, away from Γ, VASP relaxed seven defect structures with PBEsol, and then, with r²SCAN, the best at each charge that the defect held. A relaxation stops, often at its first step in the second functional, once it is predicted to gain under 4 meV more in the first or 8 meV in the second, and that gain is counted. One that runs out of steps may have up to 50 meV left. The size correction (after Kumagai and Oba) uses a static permittivity of 4.6 to 7.7 by axis. Of three sites it is on the one that is lowest at a charge of +2, by 0.72 and 0.82 eV in PBEsol. Its other charges were started only there, and on another site its levels may differ. Of the four sites that O has, only three were calculated.", "VASP then ran DD-RSH-CAM on three of the defect's structures and on the perfect cell, with the atoms held. Those are the states that were stable in r²SCAN or might become so, and the hybrid hasn't tested any other charge. The valence-band top is the perfect cell's highest level, moved by r²SCAN's step from its k-point to the true top, and the gap of 9.0 eV is DD-RSH-CAM's by our DFT code. DD-RSH-CAM's share of exact exchange falls from 100% at short range to 40% at long range, which is the inverse of the crystal's electronic permittivity, and is half way between at 0.3 Å.", "As the Fermi level rises through the gap, the defect's charge goes from +2 to 0. (+2/0) lies 4.16 eV above the valence-band top and 4.87 eV below the conduction-band bottom. It takes more than one electron at once (negative U), and there the charge +1 lies 0.84 eV higher. No negative state was found to be stable in the gap.", "Counting from the valence-band top, the study from r²SCAN's energies, in HSE06's gap of 5.9 eV, has (+2/0) at 1.81 eV. That puts (+2/0) 4.11 eV below HSE06's conduction-band bottom.", "At a charge of +2, one H atom nearby moves 1.0 Å away from the site, and then has 1 O at 0.97 Å. At a charge of 0, one H atom nearby moves 1.2 Å, into the empty site, and then has 2 Zn at 1.66 Å.", "At a charge of +2, DD-RSH-CAM leaves a force of 1.8 eV/Å, net of any in the perfect cell, on an atom, so that state might gain up to some tenths of an eV by relaxing.", "No run was made at a negative charge, since the search stops where PBEsol shows no level of the defect's own for more electrons, so such a state isn't ruled out."]}, "run_times": {"this_property": ["Our DFT code, r²SCAN DFPT permittivity and Born charges with their ground state (16 atoms, 60 k-points, further k-points of its own for the field's response): 11 s on 16 vCPUs (AMD EPYC).", "Our DFT code, RPA@r²SCAN dielectric matrix at one q-point with its ground state (16 atoms, 4 k-points, 695 empty bands, 150 eV screening cutoff): 10 s on 16 vCPUs (AMD EPYC).", "Our DFT code, DD-RSH-CAM single point (16 atoms, 30 k-points): 24 s on 16 vCPUs (AMD EPYC).", "Our DFT code, DD-RSH-CAM's screened stand-in single point with band energies (16 atoms, 30 k-points, bands at 3 k-points): 45 s on 16 vCPUs (Intel Xeon).", "Our DFT code, r²SCAN single point (16 atoms, 60 k-points): 9 s on 4 vCPUs (Intel Xeon).", "Our DFT code, HSE06 single point with band energies (16 atoms, 30 k-points, bands at 3 k-points): 36 s on 16 vCPUs (AMD EPYC).", "Our DFT code, r²SCAN single point with band energies (16 atoms, 150 k-points, bands at 4 k-points): 14 s on 4 vCPUs (Intel Xeon).", "Our DFT code, r²SCAN DFPT Γ-point phonons, permittivity and Born charges with their ground state (16 atoms, 60 k-points, further k-points of its own for the field's response): 35 s on 16 vCPUs (AMD EPYC).", "pydefect, finite-size charge corrections, 10 runs: 2 to 4 s each on 4 vCPUs, summing to 29 s.", "Its runs, timed or not, include those on the perfect crystal, and the semilocal search for the defect's structures."]}}